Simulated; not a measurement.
{"formula": "Cs2VBr4", "space_group": "I4/mmm", "property": "relaxed structure and formation energy", "method": {"name": "r²SCAN+U+rVV10 (U = 1 eV on V)", "program": "dft", "known_error": "On oxides and halides with a U in our tests, it missed measured formation enthalpies by 0.03 eV per atom and volumes by 2% on average. Its competing phases and elements may have used any of our builds. Put on one zero, their energies agreed within 0.13 meV per atom in nine of ten, but about one magnetic run in fifty ended in another state."}, "notes": ["A learned potential took the relaxation's first steps, and DFT finished it. No distortion of lower symmetry was looked for, except any that an order of spins or orbitals brings, so the crystal may be unstable against one.", "The hull is built from a list of measured and predicted phases of these elements, in the same method. Most of those were relaxed by a learned potential and then loosely by DFT, which in a few left the potential's cell as it was.", "The energies of the metals with a U, and of O₂, F₂ and Cl₂, each have a shift that is fitted to measured formation enthalpies.", "A label such as Br1 counts that element's sites, in the structure's order.", "The formation energy is relative to bcc Cs, V's fitted energy and solid Br₂.", "Its gap is called direct or indirect in the zone of the magnetic cell, which is twice as large as the crystal's primitive cell and folds its bands.", "In our tests on five chlorides and bromides, the gap in r²SCAN with a U was up to 1.5 eV too narrow.", "r²SCAN+U+rVV10 can choose the wrong magnetic order, or give one to a crystal that really has none."], "values": {"formation_energy_eV_per_atom": -1.706, "energy_above_hull_meV_per_atom": 38, "band_gap_eV": 2.78, "gap_is_direct": true, "least_direct_gap_eV": 2.78, "density_g_per_cm3": 4.27, "volume_Å3_per_atom": 35.39, "magnetic_order": "antiferromagnetic", "kind_of_order_is_decided_in_this_method": true, "net_moment_μB_per_formula_unit": 0.0, "dimensions_of_bonding": 3, "is_polar": false, "nearest_neighbours_Å": {"V–Br": 2.66, "Cs–Br": 3.59}, "neighbours": {"Cs": "9 Br (1 at 3.59, 4 at 3.66 and 4 at 3.76 Å)", "V": "6 Br (4 at 2.66 and 2 at 2.67 Å) [VBr₆ octahedron]", "Br1": "2 V at 2.66 Å (180° apart) and 4 Cs at 3.66 Å", "Br2": "1 V at 2.67 Å and 5 Cs (1 at 3.59 and 4 at 3.76 Å)"}, "lowest_mixture_of_other_formulas": [{"formula": "CsVBr3", "space_group": "P6_3/mmc", "share_of_atoms": 0.714, "formation_energy_eV_per_atom": -1.617, "structure_is_from": "the Materials Project"}, {"formula": "CsBr", "space_group": "Pm-3m", "share_of_atoms": 0.286, "formation_energy_eV_per_atom": -2.06, "structure_is_from": "the Materials Project"}], "energy_above_that_mixture_meV_per_atom": 38}, "structure": {"cell": {"a": 5.315, "c": 17.538}, "sites": [["Cs", "4e", 0, 0, 0.3567], ["V", "2a", 0, 0, 0], ["Br", "4c", 0, 0.5, 0], ["Br", "4e", 0, 0, 0.1522]], "relaxed_in": "r²SCAN+U+rVV10 (U = 1 eV on V)", "before_relaxation": {"source": "a calculated one from the Alexandria database", "space_group": "I4/mmm", "cell": {"a": 5.398, "c": 17.877}, "sites": [["Cs", "4e", 0, 0, 0.3571], ["V", "2a", 0, 0, 0], ["Br", "4c", 0, 0.5, 0], ["Br", "4e", 0, 0, 0.1488]]}}, "notes_on_the_results": {"notes": ["Through its 6 Br, V shares corners with 4 V (V–Br–V 180°). That count leaves out Cs.", "Another structure of this formula, one built by analogy with a form of Cs₂MnBr₄, in space group Pnma, lies 121 meV per atom above the crystal.", "Occupations of the d shells' natural orbitals, out of 1 for each spin, with U = 1 eV on V: V, majority 0.99 × 3, 0.17, 0.15 and minority 0.13, 0.11, 0.04, 0.03 × 2."]}, "run_times": {"relaxation_and_ground_state": ["The learned potential PET-OMat, first guess at the structure, which DFT may not use (7 atoms): 7 s on 4 vCPUs (AMD EPYC).", "r²SCAN+U+rVV10 single point, 6 runs (spin-polarised): from 8 s (7 atoms, 36 k-points, light settings) to 24 s (14 atoms, 32 k-points, light settings) on 4 vCPUs (Intel Xeon), summing to 79 s.", "r²SCAN+U+rVV10 single point (14 atoms, 36 k-points, spin-polarised, light settings): 12 s on 16 vCPUs (Intel Xeon).", "r²SCAN+U+rVV10 relaxation (7 atoms, 36 k-points, spin-polarised, 5 steps): 17 s on 4 vCPUs (Intel Xeon).", "r²SCAN+U+rVV10 relaxation, 3 runs (spin-polarised): from 7 s (7 atoms, 147 k-points, 2 steps) to 41 s (14 atoms, 128 k-points, 3 steps) on 16 vCPUs (Intel Xeon), summing to 61 s.", "r²SCAN+U+rVV10 single point (7 atoms, 36 k-points, light settings): 17 s on 4 vCPUs (Intel Xeon).", "r²SCAN+U+rVV10 single point with band energies, 2 runs (14 atoms, 128 k-points, spin-polarised): 41 s (bands at 47 k-points) and 41 s (bands at 17 k-points) on 16 vCPUs (Intel Xeon).", "Together these used 49 vCPU-minutes."]}}